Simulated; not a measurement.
{"formula": "SrTaO2N", "space_group": "Ama2", "property": "elastic stiffness", "method": {"name": "r²SCAN, from the stresses under small strains with the atoms relaxed, at 0 K", "program": "dft", "known_error": "In our tests of r²SCAN on semiconductors and insulators without moments, the bulk modulus was typically 6% from the measured one (167 crystals), and the shear modulus 4%, mostly too high (57)."}, "notes": ["The values leave out spin–orbit coupling.", "The remaining notes are on the crystal's structure and ground state.", "The gap in r²SCAN is typically 20 to 30% too narrow, by our tests.", "With spin–orbit coupling a gap in r²SCAN is usually too narrow, so it needn't be nearer the real one than the gap without."], "caution": "Some of these results are doubtful; see the notes after them.", "values": {"bulk_modulus_GPa": null, "shear_modulus_GPa": null, "young_modulus_GPa": null, "poisson_ratio": null, "elastically_stable": null, "elastic_constants_GPa": null, "density_g_per_cm3": 8.0}, "structure": {"cell": {"a": 8.034, "b": 8.161, "c": 7.971}, "sites": [["Sr", "4b", 0.25, 0.003, 0], ["Sr", "4b", 0.25, 0.0018, 0.4897], ["Ta", "8c", 0.008, 0.2586, 0.2425], ["O", "4a", 0, 0, 0.2274], ["O", "4b", 0.25, 0.2583, 0.6982], ["O", "8c", 0.0374, 0.2577, 0.9869], ["N", "4a", 0, 0, 0.7431], ["N", "4b", 0.25, 0.2444, 0.2718]], "relaxed_in": "r²SCAN", "starting_structure": "a calculated one from the Alexandria database"}, "ground_state": {"method": "r²SCAN", "program": "dft", "energy_above_hull_meV_per_atom": 0, "magnetic_order": "none"}, "notes_on_the_results": {"notes": ["Two cells with opposite strains lie on average 0.49 meV per atom lower than they would if their stress were linear in the strain, so the stresses give no reliable elastic constants. That happens where the structure is a shallow saddle at 0 K, so that a small strain of either sign tips its atoms off their places.", "A linear fit to the stresses all the same gives, in GPa, C₁₁ = 331, C₁₂ = 129, C₁₃ = 66.0, C₂₂ = 300, C₂₃ = 130, C₃₃ = 339, C₄₄ = 115, C₅₅ = 95.3, C₆₆ = 119 (atoms relaxed under strains of about 1%, x along a and y in the plane of a and b). Hill's mean of those gives a bulk modulus of 180 GPa and a shear modulus of 107 GPa. These numbers may be far off, and don't count as results."]}, "run_times": {"this_property": ["r²SCAN relaxation in a fixed cell for the elastic constants, 7 runs (20 atoms, 72 k-points): from 11 s (5 steps) to 64 s (8 steps) on 16 vCPUs, summing to 3.7 min."]}}